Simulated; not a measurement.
{"formula": "Sb3As2", "space_group": "R-3m", "property": "optical response and colour of a metal", "method": {"name": "r²SCAN+rVV10", "program": "dft", "known_error": "In our tests on 21 metals, its reflectance near 633 nm missed the measured one by 4 percentage points in the median, but by 19 to 28 in copper, TiN and AuAl₂, and in an earlier test by 38 in VN."}, "notes": ["The spectrum is that of independent particles, without local fields or spin–orbit coupling. The free electrons' damping isn't calculated, but taken as 0.1 eV. The transitions between bands are smeared by 0.1 eV, and their lifetimes, which would smooth peaks and dips, are left out.", "A reflectance is a flat surface's at normal incidence, and the colour is that of its mirror reflection in daylight. They and ε are means over polarisations. The film is free-standing and has that mean ε, and the sunlight is AM1.5G. The sphere is far smaller than the wavelength, and a value for a range is a mean over photon energy.", "The lowest plasmon is taken as the first energy at which ε₁ rises through zero with an ε₂ under 2, or under 5 if that zero is sharp. The strongest peak of energy loss can lie far higher."], "structure": {"cell": {"a": 4.126, "c": 25.455}, "sites": [["Sb", "3a", 0, 0, 0], ["Sb", "6c", 0, 0, 0.2027], ["As", "6c", 0, 0, 0.3976]], "relaxed_in": "r²SCAN+rVV10", "starting_structure": "a calculated one from the Alexandria database"}, "values": {"unscreened_plasma_energy_of_free_electrons_eV": 10.37, "polarisation_of_plasmon_and_onset": "none, as they are those of the mean ε", "lowest_plasmon_eV": 5.65, "interband_onset_eV": null, "reflectance_percent": {"450 nm": 92, "550 nm": 93, "633 nm": 93, "650 nm": 93}, "permittivity_at_633_nm": {"ε1": -44, "ε2": 11}, "interband_ε2": {"0.5 eV": 119, "0.75 eV": 61, "1 eV": 55, "1.25 eV": 57, "1.5 eV": 25, "2 eV": 9.4, "3 eV": 2.8, "5 eV": 0.93}, "plasmonic_quality_−ε1/ε2_at_633_nm": 3.9, "colour_CIELAB": {"L*": 97, "a*": 0, "b*": 0, "C*": 0}, "sunlight_absorbed_by_an_opaque_piece_percent": 8, "daylight_through_a_10_nm_film_percent": 15, "width_of_hyperbolic_range_eV": 0.0, "absorption_of_a_small_sphere_in_water_um2_per_um3": {"400 to 700 nm": 2.8, "700 to 1350 nm": 0.72}, "mean_interband_ε2_from_800_to_2500_nm": 60}, "ground_state": {"method": "r²SCAN+rVV10", "program": "dft", "energy_above_hull_meV_per_atom": 78, "magnetic_order": "none"}, "notes_on_the_results": {"notes": ["With the transitions between bands, the lowest plasmon lies at 5.65 eV, where the mean ε₁ rises through zero and ε₂, with the free electrons' part, is 1.4. By axis, the lowest plasmons are: 5.64 eV across c and 5.67 eV along c.", "Up to 8 eV, the mean ε₂ of the transitions between bands has local peaks of 71 at 1.1 eV and 9.1 at 6.7 eV. It is already over 1 at 0.3 eV, the lowest energy that is looked at, so no onset is given. But it falls under 1 higher up. Counting only energies below 5 eV, it stays there longest from 4.62 eV, and that stretch ends at 5.33 eV. A clear window, in which it stays under 1 just above the plasmon, is looked for only where the plasmon lies under 5 eV.", "Between 0.5 and 5 eV, a small sphere of it in water absorbs with its most prominent peak at 4.90 eV, where its cross-section for each volume is 509 μm² per μm³ and ε is −3.6 + 1.0i. The sphere's plasmon needs ε₁ near −3.5 and a small ε₂."]}, "run_times": {"this_property": ["r²SCAN+rVV10 single point with independent-particle optics (5 atoms, 578 k-points, 289-point k-mesh for the optics, 75 bands, k·p interpolation between the k-points): 55 s on 4 vCPUs (AMD EPYC)."]}}